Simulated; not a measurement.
{"formula": "SrCa2Cu2", "space_group": "P4/mbm", "property": "optical response and colour of a metal", "method": {"name": "r²SCAN", "program": "dft", "known_error": "In our tests on 21 metals, its reflectance near 633 nm missed the measured one by 4 percentage points in the median, but by 19 to 28 in copper, TiN and AuAl₂, and in an earlier test by 38 in VN."}, "notes": ["The spectrum is that of independent particles, without local fields or spin–orbit coupling. The free electrons' damping isn't calculated, but taken as 0.1 eV. The transitions between bands are smeared by 0.1 eV, and their lifetimes, which would smooth peaks and dips, are left out.", "A reflectance is a flat surface's at normal incidence, and the colour is that of its mirror reflection in daylight. They and ε are means over polarisations. The film is free-standing and has that mean ε, and the sunlight is AM1.5G. The sphere is far smaller than the wavelength, and a value for a range is a mean over photon energy.", "r²SCAN puts the filled d bands of Cu too high, so any transitions from them begin too low, in a true metal by some tenths of an eV.", "The lowest plasmon is taken as the first energy at which ε₁ rises through zero with an ε₂ under 2, or under 5 if that zero is sharp. The strongest peak of energy loss can lie far higher. Over 8 eV ε₁ often grazes zero, so the plasmon can be many eV wide, and another zero could have counted. Its energy hasn't been tested against measurement."], "caution": "The crystal's structure or ground state is in some doubt; see the notes after the results.", "values": {"unscreened_plasma_energy_of_free_electrons_eV": 2.88, "least_unscreened_plasma_energy_over_polarisations_eV": 2.63, "polarisation_of_plasmon_and_onset": "along c", "lowest_plasmon_eV": 8.14, "interband_onset_eV": null, "reflectance_percent": {"450 nm": 55, "550 nm": 63, "633 nm": 67, "650 nm": 67}, "permittivity_at_633_nm": {"ε1": -9.3, "ε2": 9.7}, "interband_ε2": {"0.5 eV": 76, "0.75 eV": 45, "1 eV": 33, "1.25 eV": 24, "1.5 eV": 18, "2 eV": 9.1, "3 eV": 4.7, "5 eV": 2.7}, "plasmonic_quality_−ε1/ε2_at_633_nm": 0.96, "colour_CIELAB": {"L*": 83, "a*": 1, "b*": 7, "C*": 8}, "sunlight_absorbed_by_an_opaque_piece_percent": 34, "daylight_through_a_10_nm_film_percent": 45, "width_of_hyperbolic_range_eV": 0.0, "absorption_of_a_small_sphere_in_water_um2_per_um3": {"400 to 700 nm": 40, "700 to 1350 nm": 5.8}, "mean_interband_ε2_from_800_to_2500_nm": 35}, "structure": {"cell": {"a": 7.907, "c": 4.474}, "sites": [["Sr", "2a", 0, 0, 0], ["Ca", "4h", 0.1621, 0.6621, 0.5], ["Cu", "4g", 0.3919, 0.8919, 0]], "relaxed_in": "r²SCAN", "starting_structure": "a calculated one from the Alexandria database"}, "ground_state": {"method": "r²SCAN", "program": "dft", "energy_above_hull_meV_per_atom": 85, "magnetic_order": "none"}, "notes_on_the_results": {"notes": ["The free electrons' plasma energy is 2.88 eV (2.6 across c and 3.3 along c). The plasmon is given for light polarised along c, where the crystal conducts best. That polarisation's ε₁ first rises through zero at 3.94 eV, but with an ε₂ of 3.0 that is too damped to count as a plasmon. With such a loss a zero counts only if its width is under a fifth of its energy, and this one's width is 1.72 eV. The lowest zero that is sharp, or has little loss, is the plasmon at 8.14 eV.", "Up to 8 eV, the mean ε₂ of the transitions between bands has a local peak of 4.1 at 4.3 eV. For light polarised along c, the ε₂ of the transitions between bands is already over 1 at 0.3 eV, the lowest energy that is looked at, so no onset is given. A clear window, in which it stays under 1 just above the plasmon, is looked for only where the plasmon lies under 5 eV.", "At 633 nm, depending on the polarisation, it reflects 68% across c and 64% along c, a contrast of 4 points.", "Between 0.5 and 5 eV, a small sphere of it in water absorbs with its most prominent peak at 3.48 eV, where its cross-section for each volume is 96 μm² per μm³ and ε is −2.6 + 3.5i for the polarisation that absorbs most. The sphere's plasmon needs ε₁ near −3.5 and a small ε₂.", "From 3.95 eV to 4.32 eV, ε₁ is negative for one polarisation and positive for another. But to count as hyperbolic it has to be larger in size than ε₂ in both, and no such range is 0.05 eV wide. Within that stretch it comes nearest at 4.12 eV, where ε is −1.4 + 3.9i across c and 0.50 + 3.6i along c.", "The remaining notes are on the crystal's structure and ground state.", "Another structure of this formula, one from Alexandria in space group Cmc2_1, lies 65 meV per atom below the crystal."]}, "run_times": {"this_property": ["r²SCAN single point with independent-particle optics (10 atoms, 216 k-points, 177 bands, k·p interpolation between the k-points): 5.6 min on 4 vCPUs (Intel Xeon)."]}}